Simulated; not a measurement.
{"formula": "RbMnPuSe3", "space_group": "P2_1/m", "property": "orbital make-up of the electronic states", "method": {"name": "r²SCAN+rVV10, with Löwdin's projections of the states", "program": "our DFT code", "known_error": "In our tests on 61 crystals, our DFT code and VASP agreed within 0.05 eV on a centre and 1 point on a share nine times in ten, but another choice of orbitals often changes a share by 10 to 60% of itself, and typically moves a centre by 0.1 eV, or by 0.3 for an early metal's d and 0.7 for a metal's p."}, "notes": ["Our DFT code projects the states on free atoms' orbitals, made orthogonal by Löwdin's method, and our own script averages over energy, so counts and shares are approximate.", "A shell's centre is the mean energy of the middle 80% of its filled states, over all its element's atoms, and its marks are the means around their 10% and 90% points. Its count includes its share of the bonds, so a formally empty shell has one too.", "Energies are from the valence-band top, and states are counted down to −12 eV, or −17 for Rb 4p, Pu 6d and Se 4p. A shell may have gaps between its marks, so its centre is a mean and needn't be a level. Weight in a distant band can pull a mark far out, and the centre too.", "In reality the 5f states of Pu are much changed by spin–orbit coupling and by correlation, which are left out, so their figures are only a rough guide.", "The shares of the highest filled and the lowest empty state are means over any states that are degenerate with them. Those within 0.3 eV can differ, since a flatter band nearby can outweigh that state.", "The rest of the states lies in shells that aren't named, such as most elements' outer s, or in no orbital, as between the atoms. Most metals' empty p shells aren't projected on, so their neighbours' counts and shares take in part of that weight.", "The d shell of Pu is wide enough to take in part of the neighbours' states, so its weight in the filled states can be too high.", "These states are calculated without spin–orbit coupling, which would split Rb 4p and Se 4p.", "The remaining notes are on the crystal's structure and ground state.", "A partly filled 5f shell has several states in r²SCAN, and a calculation can end in one that is up to 0.1 eV per atom above the lowest, with another gap and another ranking of the magnetic orders.", "r²SCAN puts the filled 5f levels of plutonium too high and the empty ones too low, so the real gap may be much wider than r²SCAN's.", "r²SCAN+rVV10 can choose the wrong magnetic order, or give one to a crystal that really has none."], "caution": "The crystal's structure or ground state is in some doubt; see the notes after the results.", "structure": {"cell": {"a": 9.216, "b": 4.276, "c": 9.8, "beta": 107.14}, "sites": [["Rb", "2e", 0.2063, 0.25, 0.2365], ["Mn", "2e", 0.0808, 0.25, 0.601], ["Pu", "2e", 0.6719, 0.25, 0.1436], ["Se", "2e", 0.1123, 0.25, 0.8604], ["Se", "2e", 0.5349, 0.25, 0.839], ["Se", "2e", 0.8024, 0.25, 0.4662]], "relaxed_in": "r²SCAN+rVV10", "starting_structure": "a calculated one from the Alexandria database"}, "values": {"filled_shells": {"Rb 4p": {"electrons_per_atom": 6.0, "centre_eV": -11.33, "lower_mark_eV": -11.5, "upper_mark_eV": -11.2}, "Mn 3d": {"electrons_per_atom": 5.4, "centre_eV": -3.38, "lower_mark_eV": -4.6, "upper_mark_eV": -1.5}, "Pu 6d": {"electrons_per_atom": 2.1, "centre_eV": null, "lower_mark_eV": null, "upper_mark_eV": -1.8}, "Pu 5f": {"electrons_per_atom": 5.3, "centre_eV": -0.79, "lower_mark_eV": -2.0, "upper_mark_eV": -0.3}, "Se 4p": {"electrons_per_atom": 4.8, "centre_eV": -2.73, "lower_mark_eV": -4.5, "upper_mark_eV": -1.4}}, "shares_within_0.3_eV_of_the_valence_band_top_percent": {"Pu 5f": 89, "Se 4p": 8, "Mn 3d": 1, "Pu 6d": 1, "the rest": 1}, "shares_within_0.3_eV_of_the_conduction_band_bottom_percent": {"Pu 5f": 90, "Se 4p": 4, "Pu 6d": 3, "Mn 3d": 3, "the rest": 1}, "shares_of_the_highest_filled_state_percent": {"Pu 5f": 52, "Se 4p": 36, "Mn 3d": 6, "Pu 6d": 4, "the rest": 2}, "shares_of_the_lowest_empty_state_percent": {"Pu 5f": 97, "Pu 6d": 1, "Mn 3d": 1, "Se 4p": 1, "the rest": 1}}, "ground_state": {"method": "r²SCAN+rVV10", "program": "our DFT code", "energy_above_hull_meV_per_atom": 21, "magnetic_order": "antiferromagnetic"}, "notes_on_the_results": {"notes": ["Part of Pu 6d lies far down, among the s bands, which pull its lower mark down to −12.7 eV, and can pull its centre too, which comes out at −4.43 eV, so neither is given as a value.", "The highest energy at which Rb 4p holds most of the states is −11.15 eV, and the next band begins 5.90 eV above that.", "The remaining notes are on the crystal's structure and ground state.", "The ground state's moments on plutonium are the spins alone, without the orbital moments that spin–orbit coupling brings. The real moments on plutonium, and their order, may be quite different, or they may vanish.", "The ground state's band edges weren't searched for again with spin–orbit coupling, so its gap with that may be too wide."]}, "run_times": {"this_property": ["Our DFT code, r²SCAN+rVV10 single point with density of states (24 atoms, 63 k-points, 312-point k-mesh for the density of states, spin-polarised): 12 min on 32 vCPUs (Intel Xeon)."]}}